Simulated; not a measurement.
{"formula": "CdBi2", "space_group": "I4/mmm", "property": "Bader charges", "method": {"name": "r²SCAN+rVV10, with Bader's analysis of the density", "program": "our DFT code", "known_error": "In our tests on over 100 crystals, our DFT code's and VASP's mean charges of an element differed by 0.01 e in the median, and by about 0.3 e at most, in perchlorates, where our DFT code's match a calculation with all the electrons."}, "notes": ["A Bader charge is not an oxidation state: in a salt it's usually smaller, and in an alloy it also counts how the atoms share the space.", "Our own script averages the atoms' charges, and gives any maximum of the density on a bond between two like atoms of a non-metal or metalloid to those atoms.", "Electrons between the atoms, as in an electride, count as an atom's unless the density has a maximum there.", "The values leave out spin–orbit coupling."], "structure": {"cell": {"a": 4.406, "c": 9.641}, "sites": [["Cd", "2a", 0, 0, 0], ["Bi", "4e", 0, 0, 0.3059]], "relaxed_in": "r²SCAN+rVV10", "starting_structure": "a calculated one from the Alexandria database"}, "values": {"mean_charges_e": {"Cd": 0.15, "Bi": -0.07}, "mean_basin_volumes_Å3": {"Cd": 27.1, "Bi": 33.3}}, "ground_state": {"method": "r²SCAN+rVV10", "program": "our DFT code", "energy_above_hull_meV_per_atom": 166, "magnetic_order": "none"}, "notes_on_the_results": {"notes": ["The remaining notes are on the crystal's structure and ground state.", "Another structure of this formula, one built by analogy with a form of CdAs₂, in space group I4_122, lies 99 meV per atom below the crystal."]}, "run_times": {"this_property": ["Our DFT code, r²SCAN+rVV10 single point with Bader charges (3 atoms, 2,304 k-points): 17 s on 4 vCPUs (AMD EPYC)."]}}